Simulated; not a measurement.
{"formula": "Cs2La2CeO6", "space_group": "C2/m", "property": "relaxed structure and formation energy", "method": {"name": "r²SCAN", "program": "dft", "known_error": "On oxides and halides in our tests, it missed measured formation enthalpies by 0.07 eV per atom and volumes by 1% on average. Its competing phases and elements may have used any of our builds. Put on one zero, their energies agreed within 0.13 meV per atom in nine of ten, but about one magnetic run in fifty ended in another state."}, "notes": ["A learned potential took the relaxation's first steps, and DFT finished it. No distortion of lower symmetry was looked for, except any that an order of spins or orbitals brings, so the crystal may be unstable against one.", "The hull is built from a list of measured and predicted phases of these elements, in the same method. Most of those were relaxed by a learned potential and then loosely by DFT, which in a few left the potential's cell as it was.", "A label such as O1 counts that element's sites, in the structure's order.", "The formation energy is relative to bcc Cs, double hcp La, fcc Ce and O₂ molecules.", "Our list of phases has no other structure of this formula, so none was compared.", "The gap in r²SCAN is typically 20 to 30% too narrow, by our tests."], "structure": {"cell": {"a": 6.405, "b": 11.031, "c": 7.265, "beta": 106.5}, "sites": [["Cs", "4g", 0, 0.167, 0], ["La", "4h", 0, 0.3344, 0.5], ["Ce", "2c", 0, 0, 0.5], ["O", "4i", 0.2545, 0, 0.3415], ["O", "8j", 0.2052, 0.1613, 0.6563]], "relaxed_in": "r²SCAN", "before_relaxation": {"source": "a calculated one from the Alexandria database", "space_group": "C2/m", "cell": {"a": 6.423, "b": 11.077, "c": 7.327, "beta": 106.33}, "sites": [["Cs", "4g", 0, 0.1667, 0], ["La", "4h", 0, 0.3342, 0.5], ["Ce", "2c", 0, 0, 0.5], ["O", "4i", 0.256, 0, 0.3428], ["O", "8j", 0.2052, 0.1619, 0.6554]]}}, "values": {"formation_energy_eV_per_atom": -3.028, "energy_above_hull_meV_per_atom": 23, "cohesive_energy_eV_per_atom": 5.78, "band_gap_eV": 2.69, "gap_is_direct": true, "least_direct_gap_eV": 2.69, "density_g_per_cm3": 5.26, "volume_Å3_per_atom": 22.37, "magnetic_order": "none", "dimensions_of_bonding": 3, "is_polar": false, "nearest_neighbours_Å": {"Ce–O": 2.25, "La–O": 2.41, "Cs–O": 3.14}, "neighbours": {"Cs": "6 O (2 at 3.14, 2 at 3.15 and 2 at 3.27 Å)", "La": "6 O (2 at 2.41 and 4 at 2.47 Å) [LaO₆ octahedron, angles 74 to 104°]", "Ce": "6 O (2 at 2.25 and 4 at 2.31 Å) [CeO₆ octahedron, angles 79 to 101°]", "O1": "1 Ce at 2.25 Å, 2 La at 2.47 Å and 2 Cs at 3.15 Å", "O2": "1 Ce at 2.31 Å, 2 La at 2.41 and 2.47 Å and 2 Cs at 3.14 and 3.27 Å"}, "shortest_distances_of_other_pairs_Å": {"La–La": 3.65, "Cs–Cs": 3.68, "La–Ce": 3.69}, "lowest_mixture_of_other_formulas": [{"formula": "Cs2CeO3", "space_group": "Cmc2_1", "share_of_atoms": 0.545, "formation_energy_eV_per_atom": -2.525, "structure_is_from": "the Materials Project"}, {"formula": "La2O3", "space_group": "P-3m1", "share_of_atoms": 0.455, "formation_energy_eV_per_atom": -3.683, "structure_is_from": "the Materials Project"}], "energy_above_that_mixture_meV_per_atom": 23}, "notes_on_the_results": {"notes": ["Through its 6 O, La shares edges with 3 La and 3 Ce. Through its 6 O, Ce shares edges with 6 La. That count leaves out Cs.", "No moments survive from a start with parallel spins.", "The band gap is direct, at the zone-boundary point k = (0, 1, 0). The valence bands are as high at Γ, to within 0.01 eV. Here k is in the reciprocal axes of the conventional cell."]}, "run_times": {"relaxation_and_ground_state": ["The learned potential PET-MAD, first guess at the structure, which DFT may not use (11 atoms): 16 s on 4 vCPUs (Intel Xeon).", "r²SCAN single point, 2 runs (11 atoms): 14 s (36 k-points, spin-polarised) and 14 s (180 k-points) on 4 vCPUs (AMD EPYC).", "r²SCAN relaxation (11 atoms, 36 k-points, 5 steps): 10 s on 4 vCPUs (AMD EPYC).", "r²SCAN single point with band energies (11 atoms, 36 k-points, bands at 108 k-points): 15 s on 16 vCPUs (Intel Xeon).", "r²SCAN single point with band energies (11 atoms, 36 k-points, bands at 47 k-points): 11 s on 4 vCPUs (AMD EPYC).", "Together these used 8.3 vCPU-minutes."]}}